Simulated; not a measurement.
{"formula": "Li2IrO4", "space_group": "C2/m", "property": "Mössbauer parameters", "of": {"nucleus": "193Ir"}, "method": {"name": "r²SCAN", "program": "dft", "known_error": "These runs use the DFT code's usual PAW data, as the ground state did."}, "notes": ["The hyperfine field rests on the calculated magnetic order, leaves out its orbital and dipolar parts, which can be as large, and isn't given as a value. It has hardly been tested at this nucleus, and may be several times off.", "Spin–orbit coupling is left out, which can move the gradients at and beside Ir. In our tests it moved some heavy elements' by next to nothing, and Bi's in Bi₂Se₃ by over half.", "The gradients are those of the magnetic state, whose order, uneven filling of the orbitals or slight distortion can give a site a gradient or an asymmetry that the structure's symmetry forbids.", "The gradient at Ir depends on how its open d shell is filled, which spin–orbit coupling, left out here, can change. In our tests on four salts of Fe with nearly degenerate d orbitals, the splittings were mostly 1.6 to 3 times too large.", "The remaining notes are on the crystal's structure and ground state.", "The ground state's two gaps alone don't show whether spin–orbit coupling has inverted the bands.", "Without a U, r²SCAN can turn an insulating oxide or halide with moments into a metal.", "The magnetic orders were compared without spin–orbit coupling, which is strong on Ir, and can change which is lowest.", "r²SCAN can give a metal moments that are too large, or that the real one lacks, and can choose the wrong order."], "caution": "The crystal's structure or ground state is in some doubt; see the notes after the results.", "structure": {"cell": {"a": 10.768, "b": 3.097, "c": 4.873, "beta": 107.99}, "sites": [["Li", "4i", 0.3335, 0, 0.4198], ["Ir", "2a", 0, 0, 0], ["O", "4i", 0.1418, 0, 0.3289], ["O", "4i", 0.4271, 0, 0.1498]], "relaxed_in": "r²SCAN", "starting_structure": "a calculated one from the Open Quantum Materials Database"}, "values": {"sites": {"Ir": {"isomer_shift_mm_per_s": 1.07, "quadrupole_splitting_mm_per_s": -1.58, "Vzz_1e21_V_per_m2": -9.54, "asymmetry": 0.68, "Vzz_axis": "along b", "contact_hyperfine_field_T": null}}}, "ground_state": {"method": "r²SCAN", "program": "dft", "energy_above_hull_meV_per_atom": 57, "magnetic_order": "antiferromagnetic", "kind_of_order_is_decided_in_this_method": false}, "notes_on_the_results": {"notes": ["The parameters are for atoms at rest. Velocities are for the γ ray of 73 keV. The splitting has the sign of eQVzz, for the ground level's tabulated quadrupole moment Q of +751 mb (Stone, IAEA, INDC(NDS)-0833, 2021).", "At Ir the calculation gives a contact hyperfine field of size 33.2 T.", "By Löwdin's projections in the DFT code, Ir's d orbitals hold 6.62 electrons, and dxy + dx²−y² − (dxz + dyz)/2 − dz² is −0.12, with z along the axis of Vzz. These counts move charge from anions to cations, so they compare only between sites with like neighbours, and to about 0.03 electron. A positive imbalance makes Vzz more positive, but uneven p orbitals, which aren't counted, often outweigh it.", "The isomer shift is against Ir metal, from the density at the nucleus by a straight line that is fitted to the measured shifts of 7 sites. So few sites make the known error itself unsure, and five of them are complex ions, which we calculated in salts of our own choice.", "The remaining notes are on the crystal's structure and ground state.", "The magnetic order is undecided, since the lowest states are too close to rank with confidence."]}, "run_times": {"this_property": ["r²SCAN single point with electric field gradients (14 atoms, 1,210 k-points, spin-polarised): 21 s on 16 vCPUs (Intel Xeon).", "r²SCAN single point with electric field gradients on a coarser k-mesh as a check (14 atoms, 576 k-points, spin-polarised): 46 s on 4 vCPUs (Intel Xeon).", "r²SCAN single point (14 atoms, 576 k-points, spin-polarised): 38 s on 16 vCPUs (Intel Xeon).", "Together these used 19 vCPU-minutes."]}}